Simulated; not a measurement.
{"formula": "Ag3ZnIn2", "space_group": "C2/c", "property": "relaxed structure and formation energy", "method": {"name": "r²SCAN", "program": "dft", "known_error": "On alloys and other crystals with few anions or none in our tests, it missed measured formation enthalpies by 0.05 eV per atom and volumes by 1.5% on average. Its competing phases and elements may have used any of our builds. Put on one zero, their energies agreed within 0.13 meV per atom in nine of ten, but about one magnetic run in fifty ended in another state."}, "notes": ["A learned potential took the relaxation's first steps, and DFT finished it. No distortion of lower symmetry was looked for, except any that an order of spins or orbitals brings, so the crystal may be unstable against one.", "The hull is built from a list of measured and predicted phases of these elements, in the same method. Most of those were relaxed by a learned potential and then loosely by DFT, which in a few left the potential's cell as it was.", "In our tests the cohesive energies of 22 transition metals missed by 0.4 eV per atom on average, and a compound carries its elements' errors in proportion.", "The states at the Fermi level are averaged over about 0.1 eV.", "A label such as Ag1 counts that element's sites, in the structure's order.", "The formation energy is relative to fcc Ag, hcp Zn and tetragonal In.", "Our list of phases has no other structure of this formula, so none was compared."], "values": {"formation_energy_eV_per_atom": -0.009, "energy_above_hull_meV_per_atom": 49, "cohesive_energy_eV_per_atom": 2.49, "band_gap_eV": 0.0, "states_at_fermi_level_per_eV_per_atom": 0.27, "unenhanced_sommerfeld_coefficient_mJ_per_K2_per_mol_of_atoms": 0.64, "density_g_per_cm3": 9.0, "volume_Å3_per_atom": 19.01, "magnetic_order": "none", "dimensions_of_bonding": 3, "is_polar": false, "nearest_neighbours_Å": {"Ag–Zn": 2.67, "Zn–In": 2.84}, "neighbours": {"Ag1": "1 Zn at 2.67 Å, 6 In (2 at 2.91, 2 at 3.04 and 2 at 3.07 Å) and 4 Ag (2 at 2.92 and 2 at 3.13 Å)", "Ag2": "2 Zn at 2.74 and 2.77 Å, 5 In at 2.90 to 3.16 Å and 4 Ag (2 at 2.92, 1 at 2.95 and 1 at 3.13 Å)", "Zn": "5 Ag (1 at 2.67, 2 at 2.74 and 2 at 2.77 Å) and 4 In (2 at 2.84 and 2 at 3.02 Å)", "In": "2 Zn at 2.84 and 3.02 Å, 8 Ag at 2.90 to 3.16 Å and 2 In at 3.09 and 3.46 Å"}, "lowest_mixture_of_other_formulas": [{"formula": "AgIn2", "space_group": "Fm-3m", "share_of_atoms": 0.386, "formation_energy_eV_per_atom": -0.066, "structure_is_by_analogy": true}, {"formula": "Ag6Zn7", "space_group": "R-3m", "share_of_atoms": 0.309, "formation_energy_eV_per_atom": -0.052, "structure_is_from": "Alexandria"}, {"formula": "Ag3In", "space_group": "Pmmn", "share_of_atoms": 0.305, "formation_energy_eV_per_atom": -0.054, "structure_is_by_analogy": true}], "energy_above_that_mixture_meV_per_atom": 49}, "structure": {"cell": {"a": 7.281, "b": 7.26, "c": 9.256, "beta": 111.15}, "sites": [["Ag", "4e", 0, 0.1731, 0.25], ["Ag", "8f", 0.1954, 0.4173, 0.0657], ["Zn", "4e", 0, 0.5406, 0.25], ["In", "8f", 0.1136, 0.1605, 0.6029]], "relaxed_in": "r²SCAN", "before_relaxation": {"source": "a calculated one from the Alexandria database", "space_group": "C2/c", "cell": {"a": 7.31, "b": 7.402, "c": 9.344, "beta": 110.73}, "sites": [["Ag", "4e", 0, 0.1677, 0.25], ["Ag", "8f", 0.1961, 0.414, 0.0659], ["Zn", "4e", 0, 0.539, 0.25], ["In", "8f", 0.1162, 0.1627, 0.6019]]}}, "notes_on_the_results": {"notes": ["The AgIn₂ in the mixture lies 19 meV per atom below a measured form, which is in space group I4/mcm (COD 1509415).", "No lower state came from starting with parallel spins."]}, "run_times": {"relaxation_and_ground_state": ["The learned potential PET-MAD, first guess at the structure, which DFT may not use (12 atoms): 15 s on 4 vCPUs (AMD EPYC).", "r²SCAN single point, 2 runs (12 atoms): 12 s (144 k-points, light settings) and 15 s (48 k-points, spin-polarised) on 4 vCPUs (AMD EPYC).", "r²SCAN single point, 3 runs (12 atoms): from 8 s (144 k-points, spin-polarised, light settings) to 14 s (432 k-points) on 16 vCPUs (AMD EPYC), summing to 32 s.", "r²SCAN relaxation, 2 runs (12 atoms): 16 s (192 k-points, 5 steps) and 42 s (432 k-points, 4 steps) on 16 vCPUs.", "r²SCAN single point with band energies (12 atoms, 243 k-points, bands at 287 k-points): 20 s on 16 vCPUs (AMD EPYC).", "Together these used 32 vCPU-minutes."]}}